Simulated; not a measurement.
{"formula": "K2ICl", "space_group": "R-3m", "property": "refractive index and optical absorption", "method": {"name": "r²SCAN with spin–orbit coupling, by independent particles, with the shift that would give HSE06's gap without the coupling, and without excitons, local fields or phonons", "program": "dft", "known_error": "In our tests it missed 15 measured gaps of compounds of Tl, Pb or Bi by 0.4 eV on average, mostly too low, and eight refractive indices were 4% too high."}, "notes": ["Each transition is smeared by 0.1 eV, which limits how well an onset is placed.", "The onsets rest on HSE06's gap, which is too narrow in such halides, and leave out excitons, which lower a real edge and so take back part of that error. In our tests on five, that gap lay from 1.5 eV under the measured edge of absorption to 0.3 above it.", "The remaining notes are on the crystal's structure and ground state.", "The gap of a halide in r²SCAN+rVV10 is typically 25 to 35% too narrow, by our tests.", "With spin–orbit coupling a gap in r²SCAN+rVV10 is usually too narrow, so it needn't be nearer the real one than the gap without."], "values": {"refractive_index_at_long_wavelengths": 1.66, "electronic_permittivity": 2.75, "refractive_index_at_589_nm": 1.69, "refractive_index_at_589_nm_by_polarisation": {"across c": 1.68, "along c": 1.69}, "birefringence_at_long_wavelengths": 0.007, "birefringence_at_589_nm": 0.008, "abbe_number": 32, "onset_of_direct_absorption_at_1_per_μm_eV": 4.88, "onset_above_band_gap_eV": 0.3, "onset_of_direct_absorption_at_10_per_μm_eV": 6.08, "direct_absorption_at_589_nm_per_μm": 0, "efficiency_of_an_ideal_solar_cell_0.5_μm_thick_by_direct_absorption_percent": 0.0}, "structure": {"cell": {"a": 4.67, "c": 23.009}, "sites": [["K", "6c", 0, 0, 0.2398], ["I", "3a", 0, 0, 0], ["Cl", "3b", 0, 0, 0.5]], "relaxed_in": "r²SCAN+rVV10", "starting_structure": "a calculated one from the Alexandria database"}, "ground_state": {"method": "r²SCAN+rVV10", "program": "dft", "energy_above_hull_meV_per_atom": 18, "magnetic_order": "none"}, "notes_on_the_results": {"notes": ["Every transition is moved up by 0.44 eV, which without the coupling would make the least direct gap 4.90 eV, as in HSE06. The coupling narrows r²SCAN's least direct gap by 0.31 eV, to 4.15 eV, which the shift makes 4.58 eV. It narrows r²SCAN's band gap by 0.31 eV, and the same change turns the 4.90 eV in HSE06 into 4.58 eV.", "Some polarisation reaches 1 per μm at 4.73 eV, and at 5.01 eV all of them do, a spread of 0.28 eV. By axis, it is first reached at 4.73 eV across c and 5.01 eV along c.", "Up to 12 eV, the mean ε₂, smoothed by 0.1 eV, has a peak of 4.4 at 9.2 eV.", "Without the coupling, by the same functional and shift, absorption would reach 1 per μm at 4.99 eV, which is 0.09 eV above its band gap of 4.90 eV; the spread between polarisations would be 0.55 eV; the index at 589 nm would be 1.68; the Abbe number would be 32.9; a film's efficiency would be 0.0%."]}, "run_times": {"this_property": ["r²SCAN single point, 2 runs (4 atoms): 6 s (64 k-points) and 7 s (256 k-points) on 4 vCPUs (Intel Xeon).", "r²SCAN single point with band energies, 2 runs (4 atoms, 64 k-points): 4 s (bands at 7 k-points) and 8 s (bands at 48 k-points) on 4 vCPUs (Intel Xeon).", "HSE06 single point (4 atoms, 32 k-points): 8 s on 16 vCPUs (Intel Xeon).", "r²SCAN+SOC single point with band energies (4 atoms, 64 k-points, with a search for the band edges over many further k-points): 5 s on 16 vCPUs (Intel Xeon).", "r²SCAN+SOC single point with independent-particle optics (4 atoms, 108 k-points, 13,500-point k-mesh for the optics, 94 bands): 5.0 min on 16 vCPUs (Intel Xeon).", "r²SCAN single point with independent-particle optics (4 atoms, 108 k-points, 13,500-point k-mesh for the optics, 47 bands): 36 s on 16 vCPUs (Intel Xeon).", "r²SCAN single point with independent-particle optics (4 atoms, 108 k-points, 47 bands, k·p interpolation between the k-points): 18 s on 4 vCPUs (Intel Xeon).", "Together these used 96 vCPU-minutes."]}}